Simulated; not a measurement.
{"formula": "Sr6Ge2N", "space_group": "P2_1/c", "property": "relaxed structure and formation energy", "method": {"name": "r²SCAN", "program": "dft", "known_error": "On alloys and other crystals with few anions or none in our tests, it missed measured formation enthalpies by 0.05 eV per atom and volumes by 1.5% on average. Its competing phases and elements may have used any of our builds. Put on one zero, their energies agreed within 0.13 meV per atom in nine of ten, but about one magnetic run in fifty ended in another state."}, "notes": ["A learned potential took the relaxation's first steps, and DFT finished it. No distortion of lower symmetry was looked for, except any that an order of spins or orbitals brings, so the crystal may be unstable against one.", "A label such as Sr1 counts that element's sites, in the structure's order.", "The formation energy is relative to fcc Sr (ferromagnetic in r²SCAN, unlike the real metal; the moments lower that metal by about 8 meV per Sr atom), diamond Ge and N₂ molecules.", "Our list of phases has no other structure of this formula, so none was compared.", "Its gap is called direct or indirect in the zone of the magnetic cell, which is twice as large as the crystal's primitive cell and folds its bands.", "r²SCAN can choose the wrong magnetic order, or give one to a crystal that really has none."], "values": {"formation_energy_eV_per_atom": -0.663, "energy_above_hull_meV_per_atom": 0, "cohesive_energy_eV_per_atom": 3.25, "band_gap_eV": 0.83, "gap_is_direct": false, "least_direct_gap_eV": 0.85, "density_g_per_cm3": 3.91, "volume_Å3_per_atom": 32.33, "magnetic_order": "antiferromagnetic", "kind_of_order_is_decided_in_this_method": true, "net_moment_μB_per_formula_unit": 0.0, "dimensions_of_bonding": 3, "is_polar": false, "nearest_neighbours_Å": {"Sr–N": 2.55, "Sr–Ge": 3.17}, "neighbours": {"Sr1": "1 N at 2.55 Å and 2 Ge at 3.19 and 3.22 Å", "Sr2": "1 N at 2.61 Å and 3 Ge (1 at 3.21, 1 at 3.49 and 1 at 3.58 Å)", "Sr3": "1 N at 2.57 Å, 3 Ge (1 at 3.17, 1 at 3.45 and 1 at 3.63 Å) and 4 Sr at 3.57 to 3.69 Å", "Ge": "8 Sr at 3.17 to 3.63 Å [1 more Sr at 4.23 Å]", "N": "6 Sr (2 at 2.55, 2 at 2.57 and 2 at 2.61 Å) [NSr₆ octahedron]"}, "lowest_mixture_of_other_formulas": [{"formula": "Sr2Ge", "space_group": "Pnma", "share_of_atoms": 0.667, "formation_energy_eV_per_atom": -0.649, "structure_is_from": "the Materials Project"}, {"formula": "Sr2N", "space_group": "R-3m", "share_of_atoms": 0.333, "formation_energy_eV_per_atom": -0.683, "structure_is_from": "the Materials Project"}], "energy_above_that_mixture_meV_per_atom": -2}, "structure": {"cell": {"a": 7.263, "b": 7.718, "c": 12.632, "beta": 124.73}, "sites": [["Sr", "4e", 0.1448, 0.0271, 0.237], ["Sr", "4e", 0.2252, 0.7124, 0.0483], ["Sr", "4e", 0.3383, 0.1784, 0.049], ["Ge", "4e", 0.268, 0.0693, 0.7486], ["N", "2a", 0, 0, 0]], "relaxed_in": "r²SCAN", "before_relaxation": {"source": "a calculated one from the Alexandria database", "space_group": "P2_1/c", "cell": {"a": 7.29, "b": 7.802, "c": 12.686, "beta": 124.65}, "sites": [["Sr", "4e", 0.1424, 0.0277, 0.2371], ["Sr", "4e", 0.2235, 0.7113, 0.049], ["Sr", "4e", 0.3413, 0.1763, 0.0502], ["Ge", "4e", 0.2696, 0.0734, 0.7484], ["N", "2a", 0, 0, 0]]}}, "notes_on_the_results": {"notes": ["The hull is built from a list of measured and predicted phases of these elements, in the same method. Most of those were relaxed by a learned potential and then loosely by DFT, which in a few left the potential's cell as it was. Unlike the crystal, the competing phases and elements weren't searched for opposed orders of spins that no one atom holds, which could lower some of them.", "The relaxed crystal is itself among the listed phases, one from Alexandria.", "Each spin is spread over several atoms or lies between them. The spin density's absolute value adds up to 0.94 μB per formula unit, and the moments within atomic spheres, without their signs, to 0.10. The state that counts as parallel spins has a net moment of 1.00 μB per formula unit.", "Another opposed order of its spins, which wasn't relaxed, may lie as low, and would have somewhat different moments and bands."]}, "run_times": {"relaxation_and_ground_state": ["The learned potential PET-MAD, first guess at the structure, which DFT may not use (18 atoms): 13 s on 4 vCPUs (AMD EPYC).", "r²SCAN single point, 13 runs: from 11 s (18 atoms, 24 k-points, spin-polarised) to 50 s (36 atoms, 48 k-points, spin-polarised, light settings) on 16 vCPUs (AMD EPYC), summing to 6.0 min.", "r²SCAN relaxation, 2 runs (18 atoms, 72 k-points): 21 s (5 steps) and 43 s (spin-polarised, 6 steps) on 16 vCPUs (AMD EPYC).", "r²SCAN single point, 33 runs (spin-polarised): from 9 s (18 atoms, 36 k-points, light settings) to 8.8 min (36 atoms, 210 k-points) on 16 vCPUs (Intel Xeon), summing to 48 min.", "r²SCAN single point with band energies, 3 runs (36 atoms, 80 k-points, spin-polarised): from 94 s (bands at 10 k-points) to 2.7 min (bands at 62 k-points) on 16 vCPUs (Intel Xeon), summing to 6.9 min.", "Together these used 17 vCPU-hours."]}}